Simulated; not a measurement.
{"formula": "La6Bi2AsSe3", "space_group": "C2/m", "property": "orbital make-up of the electronic states", "method": {"name": "r²SCAN+rVV10, with Löwdin's projections of the states", "program": "our DFT code", "known_error": "In our tests on 61 crystals, our DFT code and VASP agreed within 0.05 eV on a centre and 1 point on a share nine times in ten, but another choice of orbitals often changes a share by 10 to 60% of itself, and typically moves a centre by 0.1 eV, or by 0.3 for an early metal's d and 0.7 for a metal's p."}, "notes": ["Our DFT code projects the states on free atoms' orbitals, made orthogonal by Löwdin's method, and our own script averages over energy, so counts and shares are approximate.", "A shell's centre is the mean energy of the middle 80% of its filled states, over all its element's atoms, and its marks are the means around their 10% and 90% points. Its count includes its share of the bonds, so a formally empty shell has one too.", "Energies are from the Fermi level, and states are counted down to −12 eV, or −17 for La 5d, Bi 6s, Bi 6p, As 4s, As 4p and Se 4p. A shell may have gaps between its marks, so its centre is a mean and needn't be a level. Weight in a distant band can pull a mark far out, and the centre too.", "Densities of states are of both spins, and are converged to about 5%, except beside narrow peaks and in dips. Those at the Fermi level are averaged over about 0.1 eV, so beside a steep edge they take in its tail.", "The rest of the states lies in shells that aren't named, such as most elements' outer s, or in no orbital, as between the atoms. Most metals' empty p shells aren't projected on, so their neighbours' counts and shares take in part of that weight.", "The d shell of La is wide enough to take in part of the neighbours' states, so its weight in the filled states and at the Fermi level can be too high.", "The f shell of La is empty in the free atom, so its count is mixed in from other states, and its weight in the filled states and at the Fermi level depends much on the projection.", "These states are calculated without spin–orbit coupling, which would split Bi 6p and Se 4p."], "values": {"filled_shells": {"La 5d": {"electrons_per_atom": 2.0, "centre_eV": null, "lower_mark_eV": null, "upper_mark_eV": -0.4}, "La 4f": {"electrons_per_atom": 0.2, "centre_eV": -2.09, "lower_mark_eV": -4.5, "upper_mark_eV": -0.2}, "Bi 6s": {"electrons_per_atom": 1.5, "centre_eV": -10.8, "lower_mark_eV": -10.9, "upper_mark_eV": -10.7}, "Bi 6p": {"electrons_per_atom": 3.6, "centre_eV": -2.24, "lower_mark_eV": -3.2, "upper_mark_eV": -1.6}, "As 4s": {"electrons_per_atom": 1.5, "centre_eV": -10.57, "lower_mark_eV": -10.6, "upper_mark_eV": -10.5}, "As 4p": {"electrons_per_atom": 3.8, "centre_eV": -2.63, "lower_mark_eV": -3.2, "upper_mark_eV": -2.1}, "Se 4p": {"electrons_per_atom": 4.5, "centre_eV": -4.29, "lower_mark_eV": -4.8, "upper_mark_eV": -3.3}}, "states_at_the_fermi_level_per_eV_per_atom": 0.41, "mean_states_per_eV_per_atom_in_ranges_from_the_fermi_level": {"−1.5 to 0 eV": 0.19, "−0.3 to 0 eV": 0.39, "0 to 0.3 eV": 0.43, "0 to 1.5 eV": 1.0}, "shares_at_the_fermi_level_percent": {"La 5d": 73, "La 4f": 14, "Bi 6p": 4, "Se 4p": 3, "As 4p": 1, "the rest": 5}, "states_at_the_fermi_level_per_eV_per_atom_of_its_element": {"La 5d": 0.59, "La 4f": 0.11, "Bi 6s": 0.002, "Bi 6p": 0.1, "As 4s": 0.001, "As 4p": 0.057, "Se 4p": 0.05}}, "structure": {"cell": {"a": 19.321, "b": 4.445, "c": 8.89, "beta": 102.75}, "sites": [["La", "4i", 0.1619, 0, 0.5942], ["La", "4i", 0.1625, 0, 0.0708], ["La", "4i", 0.4961, 0, 0.2378], ["Bi", "4i", 0.3333, 0, 0.665], ["As", "2a", 0, 0, 0], ["Se", "2c", 0, 0, 0.5], ["Se", "4i", 0.3313, 0, 0.1644]], "relaxed_in": "r²SCAN+rVV10", "starting_structure": "a calculated one from the Alexandria database"}, "ground_state": {"method": "r²SCAN+rVV10", "program": "our DFT code", "energy_above_hull_meV_per_atom": 33, "magnetic_order": "none"}, "notes_on_the_results": {"notes": ["Part of La 5d lies far down, among the s bands, which pull its lower mark down to −8.3 eV, and can pull its centre too, which comes out at −2.88 eV, so neither is given as a value.", "Within 1.5 eV of the Fermi level the density of states, per eV and atom and averaged over about 0.1 eV, is highest (4.36) at the upper end of that range. Within 1.5 eV of the Fermi level it is lowest (0.036) at −1.15 eV."]}, "run_times": {"this_property": ["Our DFT code, r²SCAN+rVV10 single point with density of states (12 atoms, 256 k-points, 1,800-point k-mesh for the density of states): 2.4 min on 16 vCPUs (AMD EPYC)."]}}